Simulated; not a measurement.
{"formula": "MgAg2ZnAl", "space_group": "P3m1", "property": "orbital make-up of the electronic states", "method": {"name": "r²SCAN, with Löwdin's projections of the states", "program": "our DFT code", "known_error": "In our tests on 61 crystals, our DFT code and VASP agreed within 0.05 eV on a centre and 1 point on a share nine times in ten, but another choice of orbitals often changes a share by 10 to 60% of itself, and typically moves a centre by 0.1 eV, or by 0.3 for an early metal's d and 0.7 for a metal's p."}, "notes": ["Our DFT code projects the states on free atoms' orbitals, made orthogonal by Löwdin's method, and our own script averages over energy, so counts and shares are approximate.", "A shell's centre is the mean energy of the middle 80% of its filled states, over all its element's atoms, and its marks are the means around their 10% and 90% points. Its count includes its share of the bonds, so a formally empty shell has one too.", "In our tests against measurement (in arXiv:1505.05245 and arXiv:2007.11150), r²SCAN put the d states of Zn and Cd 1.6 to 3.2 eV too high.", "Energies are from the Fermi level, and states are counted down to −12 eV, or −17 for Zn 3d and Al 3p. A shell may have gaps between its marks, so its centre is a mean and needn't be a level. Weight in a distant band can pull a mark far out, and the centre too.", "Densities of states are of both spins, and are converged to about 5%, except beside narrow peaks and in dips. Those at the Fermi level are averaged over about 0.1 eV, so beside a steep edge they take in its tail."], "caution": "Some of these results are doubtful; see the notes after them.", "structure": {"cell": {"a": 4.48, "c": 5.236}, "sites": [["Mg", "1a", 0, 0, 0], ["Ag", "1b", "1/3", "2/3", 0.1664], ["Ag", "1c", "2/3", "1/3", 0.8648], ["Zn", "1b", "1/3", "2/3", 0.6543], ["Al", "1c", "2/3", "1/3", 0.3773]], "relaxed_in": "r²SCAN", "starting_structure": "a calculated one from the Alexandria database"}, "values": {"filled_shells": {"Ag 4d": {"electrons_per_atom": 9.8, "centre_eV": -5.68, "lower_mark_eV": -6.7, "upper_mark_eV": -4.7}, "Zn 3d": {"electrons_per_atom": 10.0, "centre_eV": -7.41, "lower_mark_eV": -7.6, "upper_mark_eV": -6.6}, "Al 3p": {"electrons_per_atom": 3.0, "centre_eV": -2.71, "lower_mark_eV": -6.5, "upper_mark_eV": -0.5}}, "states_at_the_fermi_level_per_eV_per_atom": 0.25, "mean_states_per_eV_per_atom_in_ranges_from_the_fermi_level": {"−1.5 to 0 eV": 0.34, "−0.3 to 0 eV": 0.27, "0 to 0.3 eV": 0.24, "0 to 1.5 eV": 0.19}, "shares_at_the_fermi_level_percent": {"Al 3p": 42, "Ag 4d": 6, "the rest": 51}, "states_at_the_fermi_level_per_eV_per_atom_of_its_element": {"Ag 4d": 0.036, "Zn 3d": 0.006, "Al 3p": 0.53}}, "ground_state": {"method": "r²SCAN", "program": "our DFT code", "energy_above_hull_meV_per_atom": 71, "magnetic_order": "none"}, "notes_on_the_results": {"notes": ["Within 1.5 eV of the Fermi level the density of states, per eV and atom and averaged over about 0.1 eV, is highest (0.41) at −0.60 eV. Within 1.5 eV of the Fermi level it is lowest (0.15) at +1.45 eV.", "The rest of the states lies in shells that aren't named, such as most elements' outer s, or in no orbital, as between the atoms. At the Fermi level it is so large that the named shells are a poor description. Most metals' empty p shells aren't projected on, so their neighbours' counts and shares take in part of that weight."]}, "run_times": {"this_property": ["Our DFT code, r²SCAN single point with density of states (5 atoms, 567 k-points, 3,757-point k-mesh for the density of states): 46 s on 4 vCPUs (AMD EPYC)."]}}